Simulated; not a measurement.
{"formula": "PdPtCuSn", "space_group": "F-43m", "property": "Bader charges", "method": {"name": "r²SCAN, with Bader's analysis of the density", "program": "our DFT code", "known_error": "In our tests on over 100 crystals, our DFT code's and VASP's mean charges of an element differed by 0.01 e in the median, and by about 0.3 e at most, in perchlorates, where our DFT code's match a calculation with all the electrons."}, "notes": ["A Bader charge is not an oxidation state: in a salt it's usually smaller, and in an alloy it also counts how the atoms share the space.", "Our own script averages the atoms' charges, and gives any maximum of the density on a bond between two like atoms of a non-metal or metalloid to those atoms.", "Electrons between the atoms, as in an electride, count as an atom's unless the density has a maximum there.", "The values leave out spin–orbit coupling."], "structure": {"cell": {"a": 6.284}, "sites": [["Pd", "4a", 0, 0, 0], ["Pt", "4b", 0.5, 0.5, 0.5], ["Cu", "4c", 0.25, 0.25, 0.25], ["Sn", "4d", 0.75, 0.75, 0.75]], "relaxed_in": "r²SCAN", "starting_structure": "a calculated one from the Alexandria database"}, "values": {"mean_charges_e": {"Pd": -0.37, "Pt": -0.87, "Cu": 0.3, "Sn": 0.94}, "mean_basin_volumes_Å3": {"Pd": 16.3, "Pt": 19.5, "Cu": 11.4, "Sn": 14.8}}, "ground_state": {"method": "r²SCAN", "program": "our DFT code", "energy_above_hull_meV_per_atom": 54, "magnetic_order": "none"}, "run_times": {"this_property": ["Our DFT code, r²SCAN single point with Bader charges (4 atoms, 15×15×15 k-mesh): 18 s on 4 vCPUs (AMD EPYC)."]}}